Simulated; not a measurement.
{"formula": "Ta2Sb2S7", "space_group": "Imm2", "property": "point defect", "of": {"defect": "N on S's site", "site": ["S", "4d", 0, 0.1147, 0.8477]}, "method": {"name": "r²SCAN+rVV10 supercell at one k-point, searched from several starting structures in PBEsol, corrected for its size, and set against HSE06's band edges", "program": "VASP 6.6.1, with our DFT code for the band edges and the permittivity, and pydefect 0.10.1 for the correction", "known_error": "Twenty-four acceptors' levels were 0.26 eV from measured ones on average, and mostly too deep; formation energies were 0.5 eV off for Schottky and Frenkel pairs, nearly all in halides, and a like calculation of neutral oxygen vacancies was 0.8 eV off."}, "caution": "Some of these results are doubtful; see the notes after them.", "values": {"host_band_gap_eV": 0.65, "stable_charges": [0, -1], "further_charges_may_be_stable": true, "transition_levels": [{"charges": "0/-1", "above_valence_band_eV": 0.09, "below_conduction_band_eV": 0.56, "kind": "probably a shallow acceptor"}], "formation_energy_with_fermi_level_at_valence_band_top_eV": {"0": 1.51, "-1": 1.6}, "formation_energy_with_fermi_level_in_mid_gap_eV": 1.28, "growth_for_these_energies": {"favours_the_defect": "most", "chemical_potentials_from_elements_at_0_K_eV": {"N": -1.03, "S": -0.52}, "in_equilibrium_with": ["the phases into which the crystal would decompose, in its place", "N₂ gas at 1000 K and 1 bar", "solid TaS₂ from the Materials Project", "solid Ta₂₇S₅₀ from the Materials Project"]}, "unpaired_electrons": {"0": 1, "-1": 0}}, "structure": {"cell": {"a": 3.467, "b": 13.276, "c": 12.176}, "sites": [["Ta", "2a", 0, 0, 0], ["Ta", "2b", 0, 0.5, 0.2583], ["Sb", "4d", 0, 0.2009, 0.5314], ["S", "2a", 0, 0, 0.6011], ["S", "4d", 0, 0.1147, 0.8477], ["S", "4d", 0, 0.3072, 0.1767], ["S", "4d", 0, 0.3909, 0.5844]], "relaxed_in": "r²SCAN+rVV10", "starting_structure": "a calculated one from the Alexandria database"}, "ground_state": {"method": "r²SCAN+rVV10", "program": "our DFT code", "energy_above_hull_meV_per_atom": 108, "magnetic_order": "none"}, "notes_on_the_results": {"notes": ["Charges from +1 to −1 were calculated, in a supercell of 55 atoms whose images lie 12.2 Å apart. There, at one mean-value k-point, away from Γ, VASP relaxed ten defect structures with PBEsol, and then, with r²SCAN+rVV10, the best at each charge that the defect held. A relaxation stops, often at its first step in the second functional, once it is predicted to gain under 4 meV more in the first or 8 meV in the second, and that gain is counted. One that runs out of steps may have up to 50 meV left. The size correction (after Kumagai and Oba) uses a static permittivity of 10 to 81 by axis. Of three sites it is on the one that is lowest at a charge of −1, by 0.25 and 0.60 eV in PBEsol. Its other charges were started only there, and on another site its levels may differ. Of the four sites that S has, only three were calculated.", "Aligned by the mean electrostatic potential, HSE06's valence-band top lies 0.13 eV below r²SCAN+rVV10's, and its conduction-band bottom 0.16 eV above r²SCAN+rVV10's, whose gap is 0.36 eV with the supercell's settings. These values leave out spin–orbit coupling, which narrows the ground state's gap by 0.02 eV. Unless it is said below, a deep level stays put while those edges move, so its depth changes by that edge's shift.", "At a charge of 0 the hole has a wide orbital made of the band's own states, so that hole's energy is counted from the valence-band top, and moves with it from r²SCAN to HSE06.", "At a charge of −1, it has 3 Ta at 1.98 to 2.10 Å and 2 S at 2.90 Å, where S had 3 Ta at 2.40 to 2.55 Å and 2 S at 2.90 Å, and lies 0.6 Å off the site. At a charge of 0, with one unpaired electron and 63% of the atoms' spin on five Ta, it has 3 Ta at 1.95 to 2.12 Å and 2 S at 2.93 Å, where S had 3 Ta at 2.40 to 2.55 Å and 2 S at 2.90 Å, and lies 0.6 Å off the site.", "These energies put the crystal 108 meV per atom above its competing phases of other formulas, so it is taken as level with them, which narrows the chemical potentials' range or fixes them.", "These further numbers aren't settled. A state at a charge of +1 isn't counted, since a carrier is too loosely held for this method to be trusted on its energy. If it is counted, then by r²SCAN+rVV10's own states, at +1, 0 and −1, (+1/0) lies 0.05 eV above the valence-band top. A carrier in a wide orbital is counted from its band edge there, and moves with it from r²SCAN to HSE06. The energy of so spread a hole depends on the cell. At its one k-point, the perfect crystal's highest filled level lies 0.17 eV below the valence-band top.", "N₂ is taken as no richer than at 1000 K and 1 bar, and all else is at 0 K. No growth is in equilibrium with so unstable a crystal. Its own atoms' chemical potentials are on average 0.11 eV higher than those that are used, and one element's may be many times that, which would shift the formation energies, but not the levels.", "The level (0/−1) is probably shallow, since nearly all of its depth is the correction for the cell's size. Only the nearest neighbours are listed, so longer bonds may be left out.", "The remaining notes are on the crystal's structure and ground state.", "In r²SCAN+rVV10, a gap as narrow as this crystal's is often half the real one, or less."]}, "run_times": {"this_property": ["Our DFT code, r²SCAN single point, 2 runs (11 atoms): 8 s (48 k-points) and 16 s (135 k-points) on 4 vCPUs (AMD EPYC).", "Our DFT code, r²SCAN single point with band energies (11 atoms, 81 k-points, bands at 102 k-points): 15 s on 16 vCPUs (AMD EPYC).", "Our DFT code, r²SCAN single point with band energies, 2 runs (11 atoms, 81 k-points): 17 s (bands at 4 k-points) and 24 s (bands at 41 k-points) on 4 vCPUs.", "Our DFT code, HSE06 single point with band energies (11 atoms, 81 k-points, bands at 7 k-points): 3.1 min on 16 vCPUs (Intel Xeon).", "Our DFT code, HSE06 single point (11 atoms, 81 k-points): 1.7 min on 16 vCPUs (Intel Xeon).", "Our DFT code, r²SCAN DFPT Γ-point phonons, permittivity and Born charges with their ground state (11 atoms, 135 k-points, further k-points of its own for the field's response): 3.1 min on 16 vCPUs (Intel Xeon).", "Our DFT code, r²SCAN DFPT Γ-point phonons with their ground state (11 atoms, 640 k-points): 7.6 min on 16 vCPUs (Intel Xeon).", "pydefect, finite-size charge corrections, 12 runs: 2 to 3 s each on 4 vCPUs (AMD EPYC), summing to 28 s.", "Its runs, timed or not, include those on the perfect crystal, and any on an element, but not those behind its hull of competing phases."]}}